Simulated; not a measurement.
{"material": "amorphous Al₅₆Si₃₁Ti₁₃ oxide", "family": "silicate glasses and oxynitrides", "design": {"base": "Al", "second": "Si", "second_percent": 31, "third": "Ti", "third_percent": 13, "fourth": null, "fourth_percent": 0, "nitrogen": 0}, "nominal_atomic_percent": {"Al": 20.59, "O": 63.24, "Si": 11.4, "Ti": 4.78}, "method": "The learned potential PET-MAD-S 1.6 cooled 6 melts of about 99 atoms (starting temperature 3500 to 4500 K) at 77 to 98 K/ps, with its pressure corrected to DFT's, to 45% of their starting temperature, and then to 300 K in a few ps. r²SCAN+rVV10 then relaxed each glass's atoms and volume at 0 K. Springs kept the hot anions from pairing. So fast a quench leaves more disorder than a real glass has, and the composition may really crystallise or unmix. VASP then calculated the cells in r²SCAN+rVV10 at one k-point, without spin. A cell counts as relaxed if no force is over 0.15 eV/Å. A learned potential proposes how the ions follow a strain or a field, and directions in which it slides are pinned. That can leave one cell's modulus a fifth too high. The moduli are Voigt's averages, an upper bound. Neighbours are counted within 1.32 times the cation's usual distance to its three nearest anions, and their means are over the cations. The mean bond length averages each kind of bond's median. The formation energy is from the elements' crystals and molecules, whose runs had their own cutoff and k-meshes, with no correction. The electrons' responses are plain r²SCAN's. The spectrum is of independent electrons on a finer mesh, with the empty bands raised by HSE06's shift. Tauc's line is fitted where α is 30,000 to 200,000 per cm, and no gap is given where it ends well below the cells' lowest transitions. The index is at 633 nm, from ε∞ in a finite field, with that spectrum's dispersion.", "check_against_measurements": {"summary": "Against measurements on dense films and bulk glasses of oxides and oxynitrides, this method's mean error, and its root-mean-square error in a change, were: density 1% low and 5% (45 cases); Young's modulus 18% low and 21% (29 cases); index 1% high and 3% (34 cases); dielectric constant κ 3% low and 37% (76 cases); Tauc gap 13% low and 23% (31 cases, and 1 with no value). Over amorphous materials of all sorts, they were 1% high and 2% for 50 bond lengths, and 1% high and 13% for 53 coordination numbers. No formation energy or thermal conductivity was compared.", "properties": {"density": {"bar": "met", "least_change_taken_as_resolved": "12%"}, "Young's modulus": {"bar": "missed, with an error in a change of 21% (23% among films), against a bar of 11% and 64% for predicting no change", "least_change_taken_as_resolved": "26%"}, "refractive index": {"bar": "missed, with an error in a change of 4.1% among films, against a bar of 3.5% and 19% for predicting no change", "least_change_taken_as_resolved": "7%"}, "dielectric constant κ": {"bar": "missed, with an error in a change of 37% (45% among films), against a bar of 15% and 90% for predicting no change", "least_change_taken_as_resolved": "57%"}, "Tauc gap": {"bar": "missed, with an error in a change of 23%, against a bar of 9% and 39% for predicting no change", "least_change_taken_as_resolved": "26%"}, "mean bond length": {"bar": "missed, with an error in a change of 2.7% among films, against a bar of 2% and 22% for predicting no change", "least_change_taken_as_resolved": "4%"}, "mean coordination number": {"bar": "missed, with an error in a change of 13% (15% among films), against a bar of 10% and 69% for predicting no change", "least_change_taken_as_resolved": "17%"}}}, "density_g_per_cm3": {"mean": 2.888, "standard_error": 0.037, "cells": 6}, "youngs_modulus_gpa": {"mean": 105.337, "standard_error": 6.314, "cells": 6}, "refractive_index": {"mean": 1.683, "standard_error": 0.016, "cells": 4}, "static_dielectric_constant": {"mean": 7.469, "standard_error": 0.329, "cells": 4}, "tauc_gap_ev": {"mean": 4.279, "standard_error": 0.112, "cells": 4}, "mean_coordination": {"mean": 4.413, "standard_error": 0.036, "cells": 6}, "mean_bond_length_angstrom": {"mean": 1.767, "standard_error": 0.005, "cells": 6}, "formation_energy_ev_per_atom": {"mean": -3.114, "standard_error": 0.005, "cells": 6}, "reuss_lower_bound_on_youngs_modulus_gpa": 87.857, "neighbours": {"Al": {"O": {"number": 4.516, "median_distance_angstrom": 1.807}}, "O": {"Al": {"number": 1.469, "median_distance_angstrom": 1.807}, "Si": {"number": 0.728, "median_distance_angstrom": 1.626}, "Ti": {"number": 0.368, "median_distance_angstrom": 1.887}}, "Si": {"O": {"number": 4.015, "median_distance_angstrom": 1.626}}, "Ti": {"O": {"number": 4.929, "median_distance_angstrom": 1.887}}}, "spectrum": {"note": "Near and below the gap it includes the defect states that so fast a quench leaves.", "photon_energy_ev": [3.3, 3.8, 4.3, 4.8, 5.3, 5.8, 6.3, 6.8, 7.3], "epsilon_2": [0.0, 0.0, 0.002, 0.036, 0.277, 0.611, 0.946, 1.077, 1.159]}, "notes_on_the_results": {"remarks": ["HSE06's highest filled and lowest empty levels at Γ, which may be a defect's, lie 4.42, 4.61, 4.39, 4.60 eV apart in the cells. It puts the six levels on each side of the gap 1.35 eV further apart, on average, than r²SCAN does.", "Tauc's line is fitted to the cells' mean r²SCAN spectrum of independent electrons, raised by that much, where α is 30,000 to 200,000 cm⁻¹. α first reaches 10,000 cm⁻¹ at 4.95 eV and 100,000 cm⁻¹ at 5.85 eV.", "The cells' own indices are 1.683, 1.710, 1.636, 1.700, and those cells' mean density is 2.887 g/cm³."]}, "run_times": ["melt and quench on the learned potential PET-MAD-S 1.6 (with VASP's single points, to correct its pressure), 6 runs (98 to 103 atoms): 8,075 to 8,792 s each on 4 vCPUs (AMD EPYC).", "r²SCAN+rVV10 relaxation in VASP, 6 runs (98 to 103 atoms): 408 to 978 s each on 16 vCPUs (AMD EPYC, Intel Xeon).", "r²SCAN response to a field in VASP, 4 runs (98 atoms): 1,452 to 1,638 s each on 16 vCPUs (AMD EPYC).", "r²SCAN+rVV10 force constants in VASP, 4 runs (98 atoms): 586 to 743 s each on 16 vCPUs (AMD EPYC, Intel Xeon).", "r²SCAN+rVV10 elastic constants in VASP, 6 runs (98 to 103 atoms): 704 to 1,119 s each on 16 vCPUs (AMD EPYC, Intel Xeon).", "HSE06 levels in VASP, 4 runs (98 atoms): 145 to 211 s each on 16 vCPUs (AMD EPYC).", "r²SCAN optical spectrum in VASP, 4 runs (98 atoms): 452 to 644 s each on 16 vCPUs (AMD EPYC, Intel Xeon).", "r²SCAN response to a field in VASP (again, by damped steps, as the Born charges had missed their sum rule) (98 atoms): 1,189 s on 16 vCPUs (Intel Xeon)."]}